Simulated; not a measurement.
{"series": "Substitutes for P, and its vacancy, at the Lomer edge dislocation (In core) in InP", "what_changes": "the defect", "about": "These values are gathered from the members' own records, and the series may have further members that aren't given here. A pair of members is compared in the methods that have both. The methods disagree on it if two put it in opposite orders, each by more than any stated margin, and it's otherwise too close to tell if one is within that margin. Signs are counted likewise. A percentage is null where the mean size is within the margin. Agreement between methods doesn't show that they're right.", "quantities": [{"quantity": "the binding energy at the best place found, with the Fermi level at mid-gap unless a note says otherwise, in eV (positive for attraction)", "methods_and_checks": ["Plane-wave PAW DFT, on periodic arrays of dislocations 1 to 4 nm apart. r²SCAN relaxed the structures, and the other methods are single points. This kind of calculation missed its small check against measurements. In Si, r²SCAN binds neutral O 44% and neutral B 90% more strongly than measured, and neutral Au 53% more weakly, though measurements average over sites. A weaker check of sites, mostly against images of nitride alloys, passed with 9 of 10: in eight cases in GaN, AlN and diamond (four from one experiment) r²SCAN puts the solute on the observed side of the core, as its size alone would, and in GaN it picks the dislocation that gathers more Al, but not the one that gathers more Mg. Binding energies in other hosts, and the charge levels, are unchecked."], "members": [{"member": "vacancy", "note": "Its charge is +1 at the core and +1 in the perfect crystal. Its record lists doubts.", "r²SCAN": 1.98, "HSE06": 2.05, "dielectric-dependent r²SCAN hybrid": 2.05}, {"member": "C", "note": "Its charge is +1 at the core and −1 in the perfect crystal. Its record lists doubts."}, {"member": "N", "note": "Its record lists doubts.", "r²SCAN": 0.78, "HSE06": 0.84, "dielectric-dependent r²SCAN hybrid": 0.83}, {"member": "O", "note": "Its charge is +1 at the core and +1 in the perfect crystal. Its record lists doubts.", "r²SCAN": 1.62, "HSE06": 1.7, "dielectric-dependent r²SCAN hybrid": 1.7}, {"member": "Si", "note": "Its charge is +1 at the core and −1 in the perfect crystal. Its record lists doubts."}, {"member": "S", "note": "Its charge is +1 at the core and +1 in the perfect crystal. Its record lists doubts.", "r²SCAN": 0.85}, {"member": "Ga", "note": "Its charge is +1 at the core and 0 in the perfect crystal. Its record lists doubts.", "r²SCAN": 1.07, "HSE06": 1.34, "dielectric-dependent r²SCAN hybrid": 1.18}, {"member": "Ge", "note": "Its charge is +1 at the core and −1 in the perfect crystal. Its record lists doubts.", "r²SCAN": 0.6}, {"member": "As", "note": "Its record lists doubts.", "r²SCAN": 0.32, "HSE06": 0.33, "dielectric-dependent r²SCAN hybrid": 0.32}, {"member": "Se", "note": "Its charge is +1 at the core and +1 in the perfect crystal. Its record lists doubts."}, {"member": "In", "note": "Its charge is +2 at the core and +1 in the perfect crystal. Its record lists doubts.", "r²SCAN": 1.73, "HSE06": 1.98, "dielectric-dependent r²SCAN hybrid": 1.75}, {"member": "Sb", "note": "Its record lists doubts.", "r²SCAN": 1.02, "HSE06": 1.02, "dielectric-dependent r²SCAN hybrid": 1.04}, {"member": "Te", "note": "Its charge is +1 at the core and +1 in the perfect crystal. Its record lists doubts.", "r²SCAN": 0.94, "HSE06": 0.97, "dielectric-dependent r²SCAN hybrid": 0.98}, {"member": "Bi", "note": "Its record lists doubts.", "r²SCAN": 1.3, "HSE06": 1.3, "dielectric-dependent r²SCAN hybrid": 1.32}]}]}